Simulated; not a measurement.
{"formula": "CaYMg4", "space_group": "F-43m", "property": "relaxed structure and formation energy", "method": {"name": "r²SCAN", "program": "dft", "known_error": "On alloys and other crystals with few anions or none in our tests, it missed measured formation enthalpies by 0.05 eV per atom and volumes by 1.5% on average. Its competing phases and elements may have used any of our builds. Put on one zero, their energies agreed within 0.13 meV per atom in nine of ten, but about one magnetic run in fifty ended in another state."}, "notes": ["A learned potential took the relaxation's first steps, and DFT finished it. No distortion of lower symmetry was looked for, except any that an order of spins or orbitals brings, so the crystal may be unstable against one.", "The hull is built from a list of measured and predicted phases of these elements, in the same method. Most of those were relaxed by a learned potential and then loosely by DFT, which in a few left the potential's cell as it was.", "In our tests the cohesive energies of 22 transition metals missed by 0.4 eV per atom on average, and a compound carries its elements' errors in proportion.", "The states at the Fermi level are averaged over about 0.1 eV.", "The formation energy is relative to fcc Ca, hcp Y (ferromagnetic in r²SCAN, unlike the real metal; the moments lower that metal by about 40 meV per Y atom) and hcp Mg.", "Our list of phases has no other structure of this formula, so none was compared."], "structure": {"cell": {"a": 8.65}, "sites": [["Ca", "4a", 0, 0, 0], ["Y", "4c", 0.25, 0.25, 0.25], ["Mg", "16e", 0.6242, 0.6242, 0.6242]], "relaxed_in": "r²SCAN", "before_relaxation": {"source": "a calculated one from the Alexandria database", "space_group": "F-43m", "cell": {"a": 8.65}, "sites": [["Ca", "4a", 0, 0, 0], ["Y", "4c", 0.25, 0.25, 0.25], ["Mg", "16e", 0.6242, 0.6242, 0.6242]]}}, "values": {"formation_energy_eV_per_atom": -0.106, "energy_above_hull_meV_per_atom": 14, "cohesive_energy_eV_per_atom": 2.28, "band_gap_eV": 0.0, "states_at_fermi_level_per_eV_per_atom": 0.62, "unenhanced_sommerfeld_coefficient_mJ_per_K2_per_mol_of_atoms": 1.47, "density_g_per_cm3": 2.32, "volume_Å3_per_atom": 26.96, "magnetic_order": "none", "dimensions_of_bonding": 3, "is_polar": false, "nearest_neighbours_Å": {"Mg–Mg": 3.04, "Y–Mg": 3.58, "Ca–Mg": 3.59}, "neighbours": {"Ca": "12 Mg at 3.59 Å and 4 Y at 3.75 Å", "Y": "12 Mg at 3.58 Å and 4 Ca at 3.75 Å", "Mg": "6 Mg (3 at 3.04 and 3 at 3.08 Å), 3 Y at 3.58 Å and 3 Ca at 3.59 Å [icosahedron]"}, "lowest_mixture_of_other_formulas": [{"formula": "CaMg2", "space_group": "P6_3/mmc", "share_of_atoms": 0.5, "formation_energy_eV_per_atom": -0.131, "structure_is_from": "the Materials Project"}, {"formula": "YMg2", "space_group": "P6_3/mmc", "share_of_atoms": 0.5, "formation_energy_eV_per_atom": -0.108, "structure_is_from": "the Materials Project"}], "energy_above_that_mixture_meV_per_atom": 14}, "notes_on_the_results": {"notes": ["The relaxed crystal is itself among the listed phases, one from Alexandria.", "No lower state came from starting with parallel or opposed spins."]}, "run_times": {"relaxation_and_ground_state": ["The learned potential PET-MAD, first guess at the structure, which DFT may not use (6 atoms): 16 s on 4 vCPUs (AMD EPYC).", "r²SCAN single point, 7 runs: from 5 s (6 atoms, 6×6×6 k-mesh, light settings) to 19 s (12 atoms, 108 k-points, spin-polarised, light settings) on 4 vCPUs (AMD EPYC), summing to 69 s.", "r²SCAN relaxation (6 atoms, 6×6×6 k-mesh, 4 steps): 9 s on 4 vCPUs (AMD EPYC).", "r²SCAN single point with band energies (6 atoms, 7×7×7 k-mesh, bands at 68 k-points): 10 s on 4 vCPUs (AMD EPYC).", "Together these used 6.9 vCPU-minutes."]}}